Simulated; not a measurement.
{"formula": "AgCdAlTe3", "space_group": "Cm", "property": "point defect", "of": {"defect": "Te vacancy", "site": ["Te", "2a", 0.5014, 0, 0.2558]}, "method": {"name": "r²SCAN+rVV10 supercell at one k-point, searched from several starting structures in PBEsol, corrected for its size, and set against HSE06's band edges", "program": "VASP 6.6.1, with our DFT code for the band edges and the permittivity, and pydefect 0.10.1 for the correction", "known_error": "Seven anion vacancies' levels were 0.6 eV from measured ones on average; formation energies were 0.5 eV off for Schottky and Frenkel pairs, nearly all in halides, and a like calculation of neutral oxygen vacancies was 0.8 eV off."}, "notes": ["Charges from +2 to −4 were calculated, in a supercell of 48 atoms whose images lie 10.9 Å apart. There, at one mean-value k-point, away from Γ, VASP relaxed 23 defect structures with PBEsol, and then, with r²SCAN+rVV10, the best at each charge that the defect held. A relaxation stops, often at its first step in the second functional, once it is predicted to gain under 4 meV more in the first or 8 meV in the second, and that gain is counted. One that runs out of steps may have up to 50 meV left. The size correction (after Kumagai and Oba) uses a static permittivity of 9.8 to 10.3 by axis. Of three sites it is on the one that is lowest at a charge of +2, by 0.19 and 0.23 eV in PBEsol. Its other charges were started only there, and on another site its levels may differ.", "The remaining notes are on the crystal's structure and ground state.", "r²SCAN+rVV10 puts Cu's and Ag's filled d levels too high, so such a compound's gap is typically 0.6 to 1.1 eV too narrow, and can close."], "caution": "Some of these results are doubtful; see the notes after them.", "values": {"host_band_gap_eV": 1.32, "stable_charges": [0, -1, -2], "transition_levels": [{"charges": "0/-1", "above_valence_band_eV": 0.76, "below_conduction_band_eV": 0.56}, {"charges": "-1/-2", "above_valence_band_eV": 1.21, "below_conduction_band_eV": 0.11}], "formation_energy_with_fermi_level_at_valence_band_top_eV": {"+2": 2.12, "+1": 2.69, "0": 1.97, "-1": 2.73, "-2": 3.94}, "formation_energy_with_fermi_level_in_mid_gap_eV": 1.97, "growth_for_these_energies": {"favours_the_defect": "most", "chemical_potentials_from_elements_at_0_K_eV": {"Te": -0.34}, "in_equilibrium_with": ["the phases into which the crystal would decompose, in its place", "elemental Ag", "solid CdTe from the Materials Project", "solid AgAlTe₂ from the Materials Project", "solid CdAl₂Te₄ from the Materials Project"]}, "opposite_growth": {"chemical_potentials_from_elements_at_0_K_eV": {"Te": 0.0}, "in_equilibrium_with": ["the phases into which the crystal would decompose, in its place", "elemental Te"], "adds_to_formation_energy_eV": 0.34}, "unpaired_electrons": {"0": 0, "-1": 1, "-2": 0}, "capture_of_a_carrier": {"charge_before": -1, "captures": "hole", "zero_phonon_line_eV": 0.76, "relaxation_energy_eV": 0.15, "mean_phonon_energy_meV": 22, "huang_rhys_factor": null, "classical_barrier_to_nonradiative_capture_eV": 0.64, "emission_peak_if_radiative_eV": 0.61, "emission_width_at_300_K_eV": 0.21}}, "structure": {"cell": {"a": 14.828, "b": 4.427, "c": 6.434, "beta": 115.74}, "sites": [["Ag", "2a", 0, 0, 0], ["Cd", "2a", 0.3283, 0, 0.3257], ["Al", "2a", 0.6595, 0, 0.6421], ["Te", "2a", 0.1602, 0, 0.8833], ["Te", "2a", 0.5014, 0, 0.2558], ["Te", "2a", 0.8242, 0, 0.5899]], "relaxed_in": "r²SCAN+rVV10", "starting_structure": "a calculated one, made by putting other elements into a structure from the Materials Project or the Crystallography Open Database and relaxing it with the learned potential PET-OMat"}, "ground_state": {"method": "r²SCAN+rVV10", "program": "our DFT code", "energy_above_hull_meV_per_atom": 20, "magnetic_order": "none"}, "notes_on_the_results": {"notes": ["Aligned by the mean electrostatic potential, HSE06's valence-band top lies 0.30 eV below r²SCAN+rVV10's, and its conduction-band bottom 0.12 eV above r²SCAN+rVV10's, whose gap is 0.90 eV with the supercell's settings. These values leave out spin–orbit coupling, which narrows the ground state's gap by 0.07 eV. Unless it is said below, a deep level stays put while those edges move, so its depth changes by that edge's shift.", "No positive state was found to be stable in the gap (though the crossing (+2/0) lies only 0.07 eV inside the valence band).", "At a charge of 0, one Ag atom nearby moves 1.2 Å towards the site, and then has 1 Al at 2.67 Å, 1 Ag at 2.78 Å and 2 Te at 2.90 to 3.05 Å, while one other Ag atom moves 1.2 Å towards the site. At a charge of −1, with one unpaired electron and 56% of the atoms' spin on one Cd, one Al and two Ag, one Ag atom nearby moves 1.8 Å towards the site, and then has 1 Al at 2.66 Å, 1 Ag at 2.70 Å, 1 Te at 2.79 Å and 1 Cd at 2.85 Å, while one other Ag atom moves 1.8 Å towards the site. At a charge of −2, one Ag atom nearby moves 1.8 Å towards the site, and then has 1 Al at 2.63 Å, 1 Ag at 2.69 Å, 1 Cd at 2.76 Å and 1 Te at 2.81 Å, while one other Ag atom moves 1.7 Å towards the site.", "At a charge of +2 it or the atoms near it can rearrange, but the best such structure that was found misses being stable by 0.14 eV where it comes nearest: its nearest Al (at first 2.57 Å away) moves about 0.75 Å outwards, its 2 nearest Ag (at first 2.75 Å away) move about 0.6 Å outwards, and its nearest Cd (at first 2.79 Å away) moves about 0.85 Å outwards.", "These energies put the crystal 20 meV per atom above its competing phases of other formulas, which is within the functional's error, so it is taken as level with them, which narrows the chemical potentials' range or fixes them.", "At a charge of −1 the defect can capture a hole from the valence-band top, which frees 0.76 eV. The atoms then move, by 18.9 amu^½ Å in mass-weighted distance, and give 0.15 eV to phonons, so the emission peaks at 0.61 eV. Of that relaxation, 0.04 eV is the correction for the cell's size, mostly for the ions' polarisation beyond it. The motion and its forces are only those within the cell. By the forces that set off that motion, the phonons' mean energy is 22 meV, and so the Huang–Rhys factor is 6.8. That makes the band 0.13 eV wide at half its height in the cold, and 0.21 eV at 300 K. The two states' parabolas cross 0.64 eV up, which is the classical barrier to capture without light. Any error in HSE06's gap passes into these energies. Stiff modes rule the phonons' mean energy, and far softer ones the atoms' motion, so that Huang–Rhys factor can't be trusted. In our tests in GaN, this method's emission peaks were 0.15 to 0.9 eV too low.", "That near the conduction-band bottom, and at so high a charge, (−1/−2) may not lie in the gap at all, given the error of the correction for the cell's size.", "With the Fermi level at the valence-band top, the formation energy is 6.42 eV at a charge of −3 and 8.53 eV at −4. By these runs those charges are never stable, and in a larger cell the defect may not keep them.", "The level (−1/−2) lies inside r²SCAN's own conduction band, and would leave the gap if it moved with that edge to HSE06's. Only the nearest neighbours are listed, so longer bonds may be left out."]}, "run_times": {"this_property": ["Our DFT code, r²SCAN single point, 2 runs (6 atoms): 5 s (48 k-points) and 29 s (192 k-points) on 4 vCPUs.", "Our DFT code, r²SCAN single point with band energies (6 atoms, 135 k-points, bands at 164 k-points): 17 s on 16 vCPUs (Intel Xeon).", "Our DFT code, r²SCAN single point with band energies (6 atoms, 135 k-points, bands at 21 k-points): 22 s on 4 vCPUs (Intel Xeon Platinum 8488C).", "Our DFT code, HSE06 single point with band energies (6 atoms, 72 k-points, bands at 2 k-points): 77 s on 16 vCPUs (AMD EPYC).", "Our DFT code, HSE06 single point (6 atoms, 72 k-points): 59 s on 16 vCPUs (AMD EPYC).", "Our DFT code, r²SCAN single point with band energies (6 atoms, 135 k-points, bands at 4 k-points): 14 s on 4 vCPUs (AMD EPYC).", "Our DFT code, r²SCAN DFPT Γ-point phonons, permittivity and Born charges with their ground state (6 atoms, 135 k-points, further k-points of its own for the field's response): 66 s on 16 vCPUs (AMD EPYC).", "pydefect, finite-size charge corrections, 31 runs: 1 to 6 s each on 4 vCPUs, summing to 74 s.", "Its runs, timed or not, include those on the perfect crystal, and any on an element, but not those behind its hull of competing phases."]}}